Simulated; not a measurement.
{"material": "amorphous Ga₀.₆Zr₀.₄O₁.₄₆N₀.₁₆ on monolayer WSe₂", "family": "amorphous insulators on monolayer channels", "design": {"channel": "WSe2", "host": "Ga", "guest": "Zr", "share": 0.4, "nitrogen": 0.1}, "what": "one periodic stack of amorphous Ga₀.₆Zr₀.₄O₁.₄₆N₀.₁₆ and monolayer WSe₂, with two interfaces", "formula": "Ga30W12Zr20H8N8O77Se24", "method": "A stack is periodic, with one perfect trigonal prismatic sheet of 12 formula units between the two faces of a film of the insulator. The film was melted and quenched alone by the learned potential PET-MAD, with every mass set to 25 u, and four hydrogens on each face, which extra anions balance (two H₂O in an oxide). Restraints kept it within 21 Å, the anions apart, and each hydrogen on an anion near its face. That potential, with D3's dispersion, laid the sheet on the film and set the stack's height. Then r²SCAN+rVV10 relaxed its atoms for up to about eight steps at Γ, and r²SCAN at one other k-point lined up the sheet and the film's middle by the potentials at their atoms. The insulator's edges are medians over 6 cells of the glass alone, which PET-MAD quenched and r²SCAN relaxed. They are from PBE0 with 1/ε∞ of exact exchange, in one snapshot of PET-MAD's zero-point and 300 K vibrations. The sheet is cut from the 2H crystal, as r²SCAN+rVV10 relaxes that. Its edges are the free sheet's in HSE06, each moved as spin–orbit coupling moves r²SCAN's. The code is our DFT code, but for the crystal, the spin–orbit shifts and the glass's ε∞, which are VASP's.", "check_against_measurements": {"summary": "This method failed its check, against 20 barriers for holes by photoemission on MoS₂ and WS₂ of one or more layers. A change of insulator was 1.31 eV off (root mean square), where 0.5 was allowed and predicting no change gives 1.28. The values were 1.0 eV off, and the worst, one each of TiO₂ and ZnO, 2.5 eV. Three changes of channel on silica were 0.95 eV off, against 0.57. Six conduction edges by internal photoemission were from 0.4 eV too low to 1.4 eV too high. These figures are from before hydrogen was tethered to the anions in the melt. The channel's gap, which the barrier for electrons subtracts, is unchecked, as are the density, the permittivity and the bonds.", "properties": {}}, "caveats": ["The barriers rest on the dipoles of the film's faces, which the potential and the assumed amount of hydrogen set, and the standard errors leave that out. The potential feels no long-range field, and nothing keeps a film unpolarised. So a stack's barriers are for the film's middle, between faces whose own can differ by 2 eV. An insulator that is grown on a sheet may meet it quite differently, and its screening of the sheet's gap isn't included.", "A stack has a gap if r²SCAN gives it over 0.3 eV at its one k-point. The others are averaged in, and the mean is unsound if they are the majority.", "By our own rule, a cell is partly crystallised if its cations' strongest Bragg peak is over half a perfect crystal's. Glassy ones have 0.15 to 0.4 of it, and some lie between.", "The hybrid's gaps of these glasses can miss those of real films by about 2 eV either way. Silica's is 9.9 eV against a measured 8.9 (Afanas'ev and Stesmans, 2000).", "The quick quench leaves defects in some films, such as molecules of water, or silicon with under four anions."], "this_stack": {"electron_barrier_ev": 0.634, "hole_barrier_ev": 2.481, "r2scan_gap_at_one_k_point_ev": 2.231}, "mean_of_all_stacks": {"electron_barrier_ev": 0.635, "hole_barrier_ev": 2.481, "percent_with_a_gap": 100.0}, "partly_crystallised": false, "strongest_bragg_peak_of_the_cations": 0.166, "closest_pair_across_without_hydrogen": {"atoms": "Se–O", "angstrom": 2.98}, "hydrogens_on_no_anion": 0, "oxygens_with_two_or_more_hydrogens": 0, "quench_ps": 15.0, "structure_from_learned_potential": {"lattice_angstrom": [[11.424, 0.0, 0.0], [-5.712, 9.894, 0.0], [0.0, 0.0, 24.533]], "sites_fractional": [["W", 0.1577, 0.675, 0.0583], ["Se", 0.8249, 0.3412, 0.9904], ["Se", 0.8249, 0.3423, 0.1261], ["W", 0.3245, 0.0081, 0.0591], ["Se", 0.9913, 0.6756, 0.9907], ["Se", 0.9907, 0.6746, 0.126], ["W", 0.1564, 0.1738, 0.0601], ["Se", 0.8247, 0.8419, 0.9911], ["Se", 0.824, 0.8414, 0.1272], ["W", 0.3245, 0.5097, 0.0588], ["Se", 0.9919, 0.1746, 0.9912], ["Se", 0.99, 0.1753, 0.1273], ["W", 0.4902, 0.8414, 0.0578], ["Se", 0.1573, 0.5074, 0.9906], ["Se", 0.1573, 0.5083, 0.1261], ["W", 0.4932, 0.3413, 0.0599], ["Se", 0.1578, 0.0088, 0.9917], ["Se", 0.1579, 0.0077, 0.1274], ["W", 0.6584, 0.6755, 0.059], ["Se", 0.3251, 0.3395, 0.9933], ["Se", 0.3253, 0.3438, 0.1263], ["W", 0.8248, 0.0081, 0.059], ["Se", 0.4915, 0.6744, 0.9905], ["Se", 0.4909, 0.6769, 0.1258], ["W", 0.6583, 0.1752, 0.0586], ["Se", 0.3239, 0.8422, 0.9905], ["Se", 0.3243, 0.841, 0.1263], ["W", 0.8248, 0.508, 0.0582], ["Se", 0.4913, 0.1749, 0.9914], ["Se", 0.492, 0.174, 0.1272], ["W", 0.9908, 0.8419, 0.059], ["Se", 0.6573, 0.5076, 0.9912], ["Se", 0.6599, 0.509, 0.1265], ["W", 0.9907, 0.3412, 0.0585], ["Se", 0.6588, 0.0086, 0.9907], ["Se", 0.6558, 0.0065, 0.1257], ["O", 0.6379, 0.8855, 0.261], ["O", 0.2537, 0.8792, 0.6666], ["O", 0.5315, 0.1784, 0.2963], ["Zr", 0.2064, 0.869, 0.5155], ["Zr", 0.1242, 0.6703, 0.6357], ["O", 0.2825, 0.7367, 0.7667], ["Ga", 0.8786, 0.9701, 0.6693], ["Ga", 0.6798, 0.8122, 0.4799], ["O", 0.5008, 0.44, 0.3134], ["N", 0.1338, 0.1533, 0.8193], ["Ga", 0.2004, 0.3032, 0.4627], ["O", 0.1956, 0.2974, 0.2964], ["O", 0.2935, 0.421, 0.8801], ["Zr", 0.9411, 0.804, 0.3336], ["Ga", 0.7167, 0.3171, 0.4993], ["O", 0.7933, 0.3303, 0.3223], ["Zr", 0.436, 0.3769, 0.6717], ["O", 0.4434, 0.0562, 0.7379], ["O", 0.761, 0.394, 0.7821], ["O", 0.3324, 0.6173, 0.4778], ["O", 0.3257, 0.95, 0.2872], ["N", 0.0505, 0.3507, 0.4779], ["O", 0.4124, 0.207, 0.6348], ["O", 0.8206, 0.6772, 0.7566], ["O", 0.832, 0.5915, 0.2923], ["N", 0.4721, 0.4644, 0.5931], ["Ga", 0.9954, 0.8184, 0.7393], ["O", 0.9526, 0.2317, 0.3597], ["Zr", 0.3929, 0.2615, 0.549], ["Ga", 0.4366, 0.3637, 0.3827], ["O", 0.4827, 0.5701, 0.7904], ["O", 0.491, 0.3122, 0.8238], ["O", 0.684, 0.1422, 0.7812], ["O", 0.2375, 0.351, 0.6578], ["O", 0.289, 0.0436, 0.5589], ["O", 0.3451, 0.2481, 0.7413], ["O", 0.5238, 0.696, 0.3355], ["Ga", 0.1553, 0.5428, 0.4934], ["Ga", 0.0293, 0.677, 0.4188], ["O", 0.0791, 0.7292, 0.3457], ["O", 0.0049, 0.392, 0.2646], ["O", 0.4058, 0.9007, 0.4976], ["O", 0.3237, 0.5178, 0.2391], ["O", 0.7635, 0.6905, 0.5736], ["Ga", 0.4706, 0.9273, 0.4266], ["Zr", 0.8316, 0.5061, 0.7102], ["O", 0.4584, 0.0802, 0.4129], ["Zr", 0.6964, 0.8863, 0.3408], ["O", 0.7949, 0.258, 0.5524], ["Zr", 0.0713, 0.1355, 0.3393], ["O", 0.6082, 0.6397, 0.4508], ["Zr", 0.6245, 0.2382, 0.3706], ["O", 0.2381, 0.328, 0.5379], ["Zr", 0.3547, 0.6297, 0.7382], ["N", 0.1374, 0.9183, 0.4414], ["Ga", 0.8651, 0.608, 0.5614], ["O", 0.8893, 0.0719, 0.2848], ["O", 0.9395, 0.3311, 0.855], ["N", 0.0081, 0.9887, 0.7237], ["N", 0.8634, 0.9152, 0.4931], ["O", 0.7638, 0.7647, 0.3027], ["O", 0.3478, 0.2253, 0.2323], ["O", 0.5244, 0.0083, 0.6065], ["Ga", 0.7086, 0.5574, 0.4409], ["O", 0.0207, 0.7852, 0.5592], ["O", 0.1052, 0.6687, 0.4818], ["O", 0.959, 0.0089, 0.6051], ["Ga", 0.9556, 0.0621, 0.786], ["Zr", 0.3345, 0.3726, 0.8111], ["O", 0.7216, 0.1564, 0.2366], ["O", 0.8737, 0.6886, 0.4088], ["Ga", 0.4875, 0.6916, 0.2563], ["Ga", 0.9352, 0.3237, 0.4178], ["O", 0.7998, 0.5091, 0.4982], ["Ga", 0.2544, 0.7627, 0.3108], ["O", 0.8922, 0.9365, 0.3756], ["Ga", 0.3857, 0.3939, 0.2515], ["Ga", 0.1796, 0.4464, 0.2862], ["Zr", 0.386, 0.6327, 0.3982], ["O", 0.1666, 0.9173, 0.776], ["O", 0.0948, 0.146, 0.4221], ["O", 0.5919, 0.8585, 0.4238], ["O", 0.6983, 0.2719, 0.6798], ["Zr", 0.5954, 0.6772, 0.6094], ["Zr", 0.7245, 0.1604, 0.6287], ["N", 0.1129, 0.6638, 0.2522], ["Zr", 0.2869, 0.478, 0.5942], ["Zr", 0.5717, 0.2464, 0.7538], ["O", 0.5604, 0.274, 0.531], ["Zr", 0.6567, 0.7083, 0.7481], ["O", 0.9506, 0.2068, 0.7536], ["O", 0.565, 0.5858, 0.2283], ["O", 0.2058, 0.5645, 0.6724], ["Ga", 0.2951, 0.0822, 0.422], ["O", 0.4973, 0.591, 0.6877], ["O", 0.5418, 0.811, 0.7415], ["Zr", 0.0704, 0.3503, 0.6986], ["O", 0.9742, 0.4972, 0.3941], ["O", 0.0824, 0.9801, 0.3034], ["Ga", 0.1893, 0.0865, 0.7569], ["O", 0.7537, 0.0355, 0.6801], ["O", 0.1173, 0.5015, 0.5693], ["O", 0.7526, 0.248, 0.4374], ["Ga", 0.8597, 0.2991, 0.7891], ["O", 0.2573, 0.7758, 0.5768], ["O", 0.3939, 0.7868, 0.2604], ["Ga", 0.8633, 0.2249, 0.2919], ["O", 0.3201, 0.4223, 0.4071], ["Zr", 0.9576, 0.5216, 0.311], ["Ga", 0.2954, 0.8895, 0.7412], ["O", 0.6283, 0.0297, 0.3431], ["O", 0.7353, 0.7876, 0.6724], ["O", 0.222, 0.5703, 0.3404], ["O", 0.7747, 0.922, 0.7864], ["Ga", 0.3441, 0.1202, 0.2885], ["O", 0.9543, 0.2645, 0.6275], ["O", 0.2256, 0.4296, 0.7613], ["O", 0.4147, 0.6795, 0.6018], ["Ga", 0.6716, 0.99, 0.751], ["Ga", 0.3722, 0.027, 0.6241], ["O", 0.908, 0.5397, 0.6213], ["O", 0.9587, 0.43, 0.7255], ["N", 0.6061, 0.39, 0.4055], ["O", 0.0184, 0.6918, 0.7018], ["O", 0.6135, 0.8269, 0.5487], ["Ga", 0.664, 0.5802, 0.2857], ["Ga", 0.979, 0.3157, 0.5529], ["O", 0.345, 0.7925, 0.3823], ["O", 0.6175, 0.4338, 0.709], ["Ga", 0.9937, 0.9611, 0.4436], ["O", 0.3329, 0.229, 0.4674], ["Ga", 0.9106, 0.8739, 0.5584], ["Ga", 0.4546, 0.8401, 0.561], ["O", 0.3079, 0.1784, 0.357], ["Zr", 0.5305, 0.9941, 0.272], ["H", 0.8632, 0.0238, 0.2506], ["H", 0.1489, 0.6319, 0.2212], ["H", 0.1025, 0.7401, 0.2362], ["H", 0.7035, 0.2304, 0.234], ["H", 0.258, 0.4471, 0.9104], ["H", 0.1389, 0.1096, 0.855], ["H", 0.5582, 0.3564, 0.8519], ["H", 0.0262, 0.3372, 0.8513]]}, "structure_after_r2scan": {"lattice_angstrom": [[11.424, 0.0, 0.0], [-5.712, 9.894, 0.0], [0.0, 0.0, 24.533]], "sites_fractional": [["W", 0.1404, 0.658, 0.0584], ["Se", 0.8075, 0.3239, 0.9902], ["Se", 0.8074, 0.3253, 0.1265], ["W", 0.3072, 0.9913, 0.0592], ["Se", 0.9739, 0.6587, 0.9904], ["Se", 0.9735, 0.6573, 0.1267], ["W", 0.1401, 0.157, 0.0603], ["Se", 0.8074, 0.8246, 0.991], ["Se", 0.8065, 0.8235, 0.1275], ["W", 0.3077, 0.4916, 0.0586], ["Se", 0.9745, 0.1571, 0.9913], ["Se", 0.9727, 0.1576, 0.1278], ["W", 0.4731, 0.8243, 0.0576], ["Se", 0.1397, 0.4904, 0.9907], ["Se", 0.1408, 0.4911, 0.1264], ["W", 0.4751, 0.3238, 0.0597], ["Se", 0.1405, 0.9919, 0.9914], ["Se", 0.1407, 0.9904, 0.128], ["W", 0.6406, 0.6576, 0.0589], ["Se", 0.3074, 0.3217, 0.9923], ["Se", 0.3086, 0.3267, 0.127], ["W", 0.807, 0.9906, 0.0592], ["Se", 0.4743, 0.6573, 0.9901], ["Se", 0.4738, 0.6595, 0.1259], ["W", 0.6408, 0.1576, 0.0586], ["Se", 0.3062, 0.8251, 0.9902], ["Se", 0.3076, 0.8242, 0.1266], ["W", 0.8076, 0.4909, 0.0582], ["Se", 0.474, 0.1578, 0.991], ["Se", 0.4749, 0.1567, 0.1277], ["W", 0.974, 0.8247, 0.0592], ["Se", 0.6398, 0.4902, 0.9907], ["Se", 0.6426, 0.4916, 0.1268], ["W", 0.9734, 0.3237, 0.0589], ["Se", 0.6417, 0.9916, 0.9903], ["Se", 0.6378, 0.9889, 0.1263], ["O", 0.6464, 0.886, 0.2667], ["O", 0.2498, 0.8852, 0.6655], ["O", 0.5298, 0.1704, 0.297], ["Zr", 0.2203, 0.8741, 0.5151], ["Zr", 0.1211, 0.6851, 0.6339], ["O", 0.2975, 0.7591, 0.7699], ["Ga", 0.8898, 0.9891, 0.6679], ["Ga", 0.688, 0.8138, 0.4837], ["O", 0.5018, 0.4337, 0.3095], ["N", 0.1368, 0.1713, 0.8178], ["Ga", 0.2058, 0.3035, 0.4616], ["O", 0.198, 0.2952, 0.2983], ["O", 0.2957, 0.4359, 0.8787], ["Zr", 0.9466, 0.7991, 0.3345], ["Ga", 0.7224, 0.3192, 0.498], ["O", 0.796, 0.3247, 0.3209], ["Zr", 0.4319, 0.393, 0.669], ["O", 0.4388, 0.0715, 0.7261], ["O", 0.7583, 0.4038, 0.7794], ["O", 0.3352, 0.5973, 0.4902], ["O", 0.3294, 0.9381, 0.2931], ["N", 0.0543, 0.3497, 0.4778], ["O", 0.4095, 0.219, 0.6338], ["O", 0.8202, 0.6908, 0.7584], ["O", 0.8374, 0.59, 0.2908], ["N", 0.4833, 0.4787, 0.5898], ["Ga", 0.9942, 0.8319, 0.7391], ["O", 0.9524, 0.2237, 0.3602], ["Zr", 0.3994, 0.2635, 0.548], ["Ga", 0.4413, 0.3635, 0.3809], ["O", 0.4866, 0.5922, 0.7909], ["O", 0.4902, 0.3242, 0.8208], ["O", 0.6809, 0.1534, 0.7757], ["O", 0.2473, 0.3895, 0.6487], ["O", 0.2977, 0.0471, 0.5595], ["O", 0.3425, 0.2648, 0.7383], ["O", 0.526, 0.6905, 0.34], ["Ga", 0.1539, 0.5405, 0.4936], ["Ga", 0.0261, 0.6651, 0.4194], ["O", 0.0814, 0.7216, 0.3473], ["O", 0.0124, 0.39, 0.2662], ["O", 0.4179, 0.904, 0.4979], ["O", 0.3319, 0.5111, 0.2417], ["O", 0.7713, 0.6954, 0.5755], ["Ga", 0.4843, 0.9339, 0.4262], ["Zr", 0.829, 0.5165, 0.7078], ["O", 0.4649, 0.0824, 0.4132], ["Zr", 0.7011, 0.8813, 0.3445], ["O", 0.8029, 0.264, 0.5509], ["Zr", 0.075, 0.1301, 0.3402], ["O", 0.6086, 0.6399, 0.4529], ["Zr", 0.628, 0.2392, 0.3695], ["O", 0.2428, 0.3196, 0.5358], ["Zr", 0.3593, 0.6501, 0.7348], ["N", 0.1465, 0.9228, 0.4438], ["Ga", 0.8648, 0.6064, 0.5614], ["O", 0.8988, 0.0699, 0.2842], ["O", 0.9314, 0.3335, 0.8516], ["N", 0.0118, 0.0047, 0.7242], ["N", 0.8718, 0.9087, 0.4949], ["O", 0.7637, 0.755, 0.3098], ["O", 0.3367, 0.2049, 0.2333], ["O", 0.5276, 0.018, 0.6083], ["Ga", 0.7107, 0.5588, 0.4403], ["O", 0.0308, 0.7818, 0.5614], ["O", 0.1163, 0.6724, 0.48], ["O", 0.975, 0.0154, 0.6048], ["Ga", 0.9591, 0.0821, 0.7845], ["Zr", 0.3404, 0.3924, 0.8093], ["O", 0.7242, 0.1477, 0.2382], ["O", 0.8785, 0.6891, 0.41], ["Ga", 0.4951, 0.6865, 0.2584], ["Ga", 0.9362, 0.3163, 0.4181], ["O", 0.8057, 0.5119, 0.4969], ["Ga", 0.2602, 0.7506, 0.3149], ["O", 0.9015, 0.9356, 0.3768], ["Ga", 0.3672, 0.3686, 0.2547], ["Ga", 0.1875, 0.4488, 0.2889], ["Zr", 0.4021, 0.6359, 0.4047], ["O", 0.1692, 0.9302, 0.7745], ["O", 0.0997, 0.1463, 0.4227], ["O", 0.6002, 0.8574, 0.4271], ["O", 0.7004, 0.2843, 0.677], ["Zr", 0.6093, 0.6938, 0.6131], ["Zr", 0.729, 0.1725, 0.6275], ["N", 0.1214, 0.6587, 0.2539], ["Zr", 0.3121, 0.4992, 0.5768], ["Zr", 0.5717, 0.2596, 0.75], ["O", 0.5688, 0.2777, 0.5314], ["Zr", 0.6626, 0.7266, 0.75], ["O", 0.9575, 0.2251, 0.7491], ["O", 0.5876, 0.6088, 0.2264], ["O", 0.1989, 0.592, 0.6781], ["Ga", 0.3021, 0.0838, 0.4223], ["O", 0.5121, 0.6038, 0.689], ["O", 0.5469, 0.827, 0.735], ["Zr", 0.0797, 0.3741, 0.6945], ["O", 0.9715, 0.4886, 0.394], ["O", 0.0913, 0.9764, 0.3053], ["Ga", 0.1925, 0.1008, 0.7571], ["O", 0.7592, 0.047, 0.6772], ["O", 0.1192, 0.5025, 0.5699], ["O", 0.7537, 0.2454, 0.4366], ["Ga", 0.8599, 0.311, 0.7841], ["O", 0.2665, 0.7802, 0.5768], ["O", 0.4018, 0.7805, 0.264], ["Ga", 0.8699, 0.2213, 0.2911], ["O", 0.3284, 0.4259, 0.4071], ["Zr", 0.9588, 0.5169, 0.3101], ["Ga", 0.297, 0.9018, 0.7401], ["O", 0.6251, 0.022, 0.3484], ["O", 0.7484, 0.805, 0.6733], ["O", 0.2321, 0.5701, 0.3443], ["O", 0.7772, 0.9399, 0.7858], ["Ga", 0.3382, 0.1037, 0.2901], ["O", 0.9555, 0.2654, 0.6277], ["O", 0.2344, 0.4452, 0.7564], ["O", 0.4255, 0.6923, 0.6074], ["Ga", 0.6751, 0.0037, 0.7473], ["Ga", 0.378, 0.0403, 0.6289], ["O", 0.9049, 0.539, 0.6214], ["O", 0.9557, 0.4407, 0.7231], ["N", 0.6122, 0.394, 0.4035], ["O", 0.0105, 0.7057, 0.6985], ["O", 0.6214, 0.8348, 0.5509], ["Ga", 0.6674, 0.5773, 0.2833], ["Ga", 0.9866, 0.3182, 0.5544], ["O", 0.3524, 0.7867, 0.3884], ["O", 0.6148, 0.4388, 0.7062], ["Ga", 0.0015, 0.9611, 0.4447], ["O", 0.3448, 0.2335, 0.4655], ["Ga", 0.9242, 0.8751, 0.5608], ["Ga", 0.4617, 0.8506, 0.5653], ["O", 0.3114, 0.1772, 0.357], ["Zr", 0.5338, 0.9881, 0.2752], ["H", 0.8683, 0.0179, 0.2508], ["H", 0.1534, 0.6255, 0.222], ["H", 0.1171, 0.7398, 0.2391], ["H", 0.7093, 0.2227, 0.2314], ["H", 0.248, 0.4534, 0.9068], ["H", 0.1394, 0.1356, 0.8557], ["H", 0.5573, 0.3661, 0.8492], ["H", 0.0209, 0.3449, 0.8504]]}, "definitions": "The barrier for holes is the channel's valence edge less the insulator's, and that for electrons is the insulator's conduction edge less the channel's. By our own rule, the glass's valence edge passes over one filled level for every 20 anions, which in oxides usually puts it 0.2 to 0.7 eV under the highest, and with nitrogen can put it further. Its conduction edge passes over up to as many empty levels that are spread over fewer than ten atoms.", "run_times": ["r²SCAN and HSE06 on the channel in our DFT code, 2 runs (3 to 12 atoms): 24 to 45 s each on 16 vCPUs (AMD EPYC, Intel Xeon).", "melt, quench and vibrations of the glass with PET-MAD, 6 runs (118 atoms): 2,119 to 3,354 s each on 4 vCPUs (AMD EPYC).", "r²SCAN relaxation of the glass in our DFT code, 6 runs (118 atoms): 194 to 654 s each on 16 vCPUs (AMD EPYC).", "levels of the glass in our DFT code, once with HSE06 and twice with dielectric-dependent PBE0, 6 runs (118 atoms): 356 to 758 s each on 16 vCPUs (AMD EPYC, Intel Xeon).", "melt and quench of the film with PET-MAD, 16 runs (143 atoms): 2,160 to 3,757 s each on 4 vCPUs (AMD EPYC).", "relaxation of the sheet on the film with PET-MAD and D3, 16 runs (179 atoms): 588 to 1,234 s each on 4 vCPUs (AMD EPYC).", "r²SCAN+rVV10 relaxation of the stack in our DFT code, 16 runs (179 atoms): 93 to 148 s each on 16 vCPUs (AMD EPYC, Intel Xeon)."]}